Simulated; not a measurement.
{"title": "NH₃(g) + CH₃* → NH₂* + CH₄(g), at a surface Ga atom on GaN(10-10), strained by −1.5% in its plane", "sort": "exchange with a surface group", "process": "epitaxy on GaN from the vapour, or its doping, pretreatment or contamination", "equation": "NH₃(g) + CH₃* → NH₂* + CH₄(g)", "surface": "GaN(10-10), strained by −1.5% in its plane: the unreconstructed m-plane. It is clean but for the reacting site. The site is two bonded surface atoms (Ga and N), of which the first bears CH₃ and the second H. The step takes place at the first of those two atoms. In the equation, * marks a group on the surface.", "molecules": ["ammonia"], "series": [{"series": "exchange with a surface group, as the strain changes (reaction: NH₃(g) + CH₃* → NH₂* + CH₄(g); crystal: GaN; face: (10-10); cover of the other sites: none; other atom's group: H; at a surface Ga atom)", "what_changes": "the strain", "here": "strained by −1.5% in its plane"}], "method": {"slab": "The slab has 6 atomic layers, and was built, before its strain, at the bulk's r²SCAN+rVV10 lattice constants. Its lowest two layers are held, as is the underside's ending of H. The top's reconstruction and cover were chosen, and weren't tested against others. For this record DFT relaxed all but the 48 held atoms of the slab's 117 (Ga₄₈CH₂₀N₄₈), in a periodic cell of 12.52 by 10.19 Å at 90° (1.28 nm²) that is 25 Å high.", "dft": "Plane-wave PAW DFT in our DFT code, with a cutoff of 510 eV (around which the plane waves fade out), a 2×2 mesh of k-points shifted from Γ by 0.5 and 0.5 of a step, Gaussian smearing of 0.02 eV and a dipole correction. Each gas is one molecule in a box, at the same cutoff. Structures were converged on r²SCAN+rVV10's own forces, to 0.03 eV/Å unless a doubt says otherwise, by our optimiser, in which a learned potential only chooses the next point. Each energy is then a single point with a search for lower electronic states, magnetic ones included. The values in HSE06-D3(BJ), rev-vdW-DF2, RPBE and ωB97M-V are such single points on r²SCAN+rVV10's structures, and not those methods' own minima or saddles. RPBE has no dispersion term, so can put a state that dispersion binds, as it does a large adsorbed molecule, far too high.", "search": "Paths were searched with the potential PET-MAD (PET-MAD-S 1.6, learned from r²SCAN without spin), with D3(BJ) added. From 1 choice of reacting atoms it relaxed 101 poses with the bonds half made, tried to climb from 7 of them to saddles, and drove the bonds from 10 other starts, and found 9 paths, repeats included. 2 of the lowest paths were then tried in DFT. The record gives one that runs downhill from the gas if there is one, and otherwise the lowest, preferring those without side reactions. Each saddle has a negative curvature in DFT, and was followed down on both sides. A lower path, or another reaction altogether, may exist. Any barrier between the gas and the path's start wasn't searched for in DFT.", "zero_point_terms": "They are harmonic, from the vibrations of 13 atoms at and around the reacting bonds, with all the others held. Each is for r²SCAN+rVV10's own states, and needn't suit a method whose value is between others.", "warnings": "The optimiser's points go through the program's interface for dynamics, which can warn of a trajectory's energy whenever the search jumps to an unrelated structure. A real change of electronic state at a given structure shows against its single point, and is then listed as a doubt."}, "known_errors": ["This sort of step hasn't been checked against measurements. Where 17 of our saddles' energies from the gas were set against experiments, mostly for small molecules on silicon and metals, r²SCAN+rVV10 was off by 0.38 eV on average (70% of their mean size), and too low in 16. On the same structures the error was 0.30 eV (55%) in rev-vdW-DF2, 0.28 eV (51%) in RPBE.", "In 94 random steps of this kind, a second search with two to four times the tries found a path more than 0.1 eV lower, or one with no barrier, in 6, where barriers averaged 1.0 eV. Six slower ones hadn't ended, and neither search can find a mechanism that wasn't among its routes.", "On our structures, mostly of non-metals, VASP's single points repeated 133 of r²SCAN+rVV10's barriers to 0.008 eV on average (1% of their mean size), and 159 reaction energies to 0.012 eV (1%). A finer k-mesh moved such values by under 0.01 eV on average (under 1%), and by 0.17 eV at most.", "Energies are electronic ones, extrapolated to no smearing, with no zero-point, thermal or entropy terms and no spin–orbit coupling. They hold for this slab and coverage, and the slab's size wasn't varied for this case."], "doubts": ["Some of these results are doubtful; see the notes after them."], "reacting_bonds": {"site_and_mechanism": "the molecule's H atom bonds to the surface group's C atom, and the rest of the molecule stays on the surface", "bonds_to_form": ["H119–C114"], "bonds_to_break": ["N118–H119", "Ga2–C114"], "pairs_that_the_search_drew_together": ["N118–Ga2"]}, "outcome": "One saddle was found on the path.", "values": [{"quantity": "barrier, for a later part of the step", "definition": "The energy of the saddle less that of the adsorbed complex. The path itself starts 0.39 eV above the latter, and no barrier between those two was calculated.", "eV": {"r²SCAN+rVV10": 1.49, "HSE06-D3(BJ)": 1.56, "rev-vdW-DF2": 1.46, "RPBE": 1.48, "ωB97M-V": 1.67}, "agreement": "The slab's 4 methods with dispersion span 0.21 eV, or 14% of r²SCAN+rVV10's value.", "zero_point_term_to_add_eV": {"r²SCAN+rVV10": -0.15}}, {"quantity": "saddle's energy from the gas, for a later part of the step", "definition": "The energy of the saddle less that of the reactants apart. It's negative where the saddle lies below the gas's level.", "eV": {"r²SCAN+rVV10": -0.24, "HSE06-D3(BJ)": -0.15, "rev-vdW-DF2": -0.1, "RPBE": 0.46, "ωB97M-V": -0.03}, "agreement": "The slab's 4 methods with dispersion agree on the sign, and span 0.21 eV, or 88% of r²SCAN+rVV10's value. RPBE, without dispersion, has the opposite sign to r²SCAN+rVV10.", "zero_point_term_to_add_eV": {"r²SCAN+rVV10": -0.02}}, {"quantity": "reverse barrier, for a part of the step", "definition": "The energy of the saddle less that of the path's end.", "eV": {"r²SCAN+rVV10": 0.54, "HSE06-D3(BJ)": 0.57, "rev-vdW-DF2": 0.54, "RPBE": 0.72, "ωB97M-V": 0.73}, "agreement": "The slab's 4 methods with dispersion span 0.19 eV, or 35% of r²SCAN+rVV10's value.", "zero_point_term_to_add_eV": {"r²SCAN+rVV10": -0.07}}, {"quantity": "adsorption energy", "definition": "The energy of the adsorbed complex less that of the reactants apart. It's negative where the gas binds, before it reacts. Only places near the reacting sites were searched.", "eV": {"r²SCAN+rVV10": -1.73, "HSE06-D3(BJ)": -1.72, "rev-vdW-DF2": -1.56, "RPBE": -1.02, "ωB97M-V": -1.7}, "agreement": "The slab's 4 methods with dispersion agree on the sign, and span 0.17 eV, or 10% of r²SCAN+rVV10's value. RPBE, without dispersion, has the same sign as r²SCAN+rVV10.", "zero_point_term_to_add_eV": {"r²SCAN+rVV10": 0.13}}, {"quantity": "reaction energy", "definition": "The energy of the products apart less that of the reactants apart. It's negative where the step releases energy. The surface after was relaxed from this path's end, and may not be in its lowest form.", "eV": {"r²SCAN+rVV10": -0.47, "HSE06-D3(BJ)": -0.4, "rev-vdW-DF2": -0.43, "RPBE": -0.41, "ωB97M-V": -0.43}, "agreement": "The slab's 4 methods with dispersion agree on the sign, and span 0.07 eV, or 15% of r²SCAN+rVV10's value. RPBE, without dispersion, has the same sign as r²SCAN+rVV10.", "zero_point_term_to_add_eV": {"r²SCAN+rVV10": 0.0}}, {"quantity": "reaction energy to the lowest product found", "definition": "The same equation's energy, to the lowest product of a separate search over sites and conformers, which a learned potential proposed and DFT relaxed. No path to that product was calculated. This case's series take this value. In it Ga2 is bonded to N22, N6, N23 and N118; N118 is bonded to H121, H120, Ga2 and Ga1.", "eV": {"r²SCAN+rVV10": -0.66, "HSE06-D3(BJ)": -0.55, "rev-vdW-DF2": -0.65, "RPBE": -0.58, "ωB97M-V": -0.59}, "agreement": "The slab's 4 methods with dispersion agree on the sign, and span 0.11 eV, or 17% of r²SCAN+rVV10's value. RPBE, without dispersion, has the same sign as r²SCAN+rVV10."}, {"quantity": "reaction energy before anything leaves", "definition": "The energy of the path's end less that of the reactants apart.", "eV": {"r²SCAN+rVV10": -0.78, "HSE06-D3(BJ)": -0.72, "rev-vdW-DF2": -0.64, "RPBE": -0.26, "ωB97M-V": -0.77}, "agreement": "The slab's 4 methods with dispersion agree on the sign, and span 0.14 eV, or 18% of r²SCAN+rVV10's value. RPBE, without dispersion, has the same sign as r²SCAN+rVV10.", "zero_point_term_to_add_eV": {"r²SCAN+rVV10": 0.04}}, {"quantity": "desorption energy of what leaves", "definition": "The energy of the products apart less that of the path's end. It includes the surface's relaxation afterwards, and no barrier to it was searched for.", "eV": {"r²SCAN+rVV10": 0.3, "HSE06-D3(BJ)": 0.32, "rev-vdW-DF2": 0.21, "RPBE": -0.15, "ωB97M-V": 0.33}, "agreement": "The slab's 4 methods with dispersion agree on the sign, and span 0.12 eV, or 40% of r²SCAN+rVV10's value. RPBE, without dispersion, has the opposite sign to r²SCAN+rVV10.", "zero_point_term_to_add_eV": {"r²SCAN+rVV10": -0.04}}], "notes": ["No rate is given, since the barrier or the vibrations that were calculated don't support one."], "states": {"about": "All of these are r²SCAN+rVV10's, unless a key names another method. An atom's number is its place in the cell, and a bonded neighbour is any atom within about 1.3 times the sum of the covalent radii, which at a saddle can be a mere contact. Energies count from the surface before the step, with any arriving gas far away. An imaginary wavenumber is from DFT's curvature along a direction that the optimiser's model gave, so its size is a lower limit. Stiff vibrations are the harmonic ones above 1300 cm⁻¹, of the atoms around the reacting bonds alone. A slab's gap and edges are those of the whole thin slab at its k-points, surface states and underside included, so they aren't the material's own. Those points omit Γ, so they can overstate even the slab's gap, and serve only to compare states. Where a molecule has no bound empty level, its LUMO is a state of its box. The dipole is the whole cell's, and is positive where its positive end is on top.", "in_order": [{"state": "the surface before the step", "is": "a minimum", "lengths_Å": {"Ga2–C114": 1.95}, "stiff_vibrations_per_cm": [1450, 1461, 3018, 3084, 3134, 3458], "bonded_neighbours_Å": {"Ga2": "C114 1.95, N22 1.96, N23 1.96, N6 1.97", "C114": "H115 1.09, H117 1.09, H116 1.09, Ga2 1.95"}, "bader_charges_e": {"Ga2": 1.57, "C114": -0.42}, "gap_eV": {"r²SCAN+rVV10": 2.78, "HSE06-D3(BJ)": 3.61}, "band_edges_from_the_vacuum_eV": {"r²SCAN+rVV10": {"highest_filled": -5.88, "lowest_empty": -3.09}, "HSE06-D3(BJ)": {"highest_filled": -6.31, "lowest_empty": -2.7}}, "dipole_e_Å": 0.21}, {"state": "the arriving gas", "is": "a molecule of NH₃", "lengths_Å": {"N118–H119": 1.01}, "stiff_vibrations_per_cm": [1670, 1671, 3473, 3592, 3595], "bonded_neighbours_Å": {"N118": "H119 1.01, H120 1.01, H121 1.01", "H119": "N118 1.01"}, "bader_charges_e": {"N118": -1.05, "H119": 0.35}, "homo_lumo_gap_eV": {"r²SCAN+rVV10": 6.23, "HSE06-D3(BJ)": 6.76}}, {"state": "the adsorbed complex", "is": "a minimum off the path, the lowest that was found with the gas whole, which may lie at another site", "energy_eV": -1.73, "lengths_Å": {"N118–H119": 1.02, "N118–Ga3": 2.03, "H121–N15": 1.85}, "bonded_neighbours_Å": {"Ga3": "N7 1.85, N23 1.93, N24 1.94, N118 2.03", "N15": "Ga11 1.81, Ga20 1.91, Ga19 1.91", "N118": "H120 1.01, H119 1.02, H121 1.05, Ga3 2.03", "H119": "N118 1.02", "H121": "N118 1.05"}, "bader_charges_e": {"Ga3": 1.67, "N15": -1.61, "N118": -1.2, "H119": 0.42, "H121": 0.49, "sum over the atoms from the gas": 0.11}, "gap_eV": {"r²SCAN+rVV10": 2.72, "HSE06-D3(BJ)": 3.55}, "dipole_e_Å": 0.65, "other_bonds_since_the_reactants": "Ga3–N118 formed"}, {"state": "the path's start", "is": "a minimum", "energy_eV": -1.34, "lengths_Å": {"H119–C114": 2.38, "N118–H119": 1.02, "Ga2–C114": 3.85, "N118–Ga2": 2.01}, "other_bonds_since_the_reactants": "Ga3–C114 formed"}, {"state": "the saddle", "is": "a saddle", "energy_eV": -0.24, "lengths_Å": {"H119–C114": 1.32, "N118–H119": 1.45, "Ga2–C114": 3.83, "N118–Ga2": 1.91}, "angles_deg": {"N118–H119–C114": 163, "Ga2–C114–H119": 19}, "imaginary_wavenumber_per_cm": 1107, "bonded_neighbours_Å": {"Ga2": "N118 1.91, N23 1.92, N22 1.92, N6 1.93", "C114": "H116 1.09, H117 1.09, H115 1.10, H119 1.32, Ga3 2.20", "N118": "H120 1.01, H121 1.02, Ga2 1.91", "H119": "C114 1.32"}, "bader_charges_e": {"Ga2": 1.71, "C114": -0.44, "N118": -1.26, "H119": 0.37}, "gap_eV": {"r²SCAN+rVV10": 2.63, "HSE06-D3(BJ)": 3.47}, "dipole_e_Å": 0.58, "other_bonds_since_the_reactants": "Ga3–C114 formed"}, {"state": "the path's end", "is": "a minimum", "energy_eV": -0.78, "lengths_Å": {"H119–C114": 1.1, "N118–H119": 2.69, "Ga2–C114": 4.63, "N118–Ga2": 1.85}, "bonded_neighbours_Å": {"Ga2": "N118 1.85, N23 1.95, N6 1.95, N22 1.95", "C114": "H115 1.09, H117 1.09, H116 1.09, H119 1.10", "N118": "H120 1.01, H121 1.01, Ga2 1.85", "H119": "C114 1.10"}, "bader_charges_e": {"Ga2": 1.71, "C114": -0.06, "N118": -1.3, "H119": 0.01}, "gap_eV": {"r²SCAN+rVV10": 2.79, "HSE06-D3(BJ)": 3.63}, "dipole_e_Å": 0.35}, {"state": "the surface after the step", "is": "a minimum", "lengths_Å": {"N118–Ga2": 1.85}, "stiff_vibrations_per_cm": [1555, 3459, 3497, 3597], "bonded_neighbours_Å": {"Ga2": "N118 1.85, N23 1.95, N6 1.95, N22 1.95", "N118": "H120 1.01, H121 1.01, Ga2 1.85"}, "bader_charges_e": {"Ga2": 1.71, "N118": -1.3}, "gap_eV": {"r²SCAN+rVV10": 2.76, "HSE06-D3(BJ)": 3.61}, "band_edges_from_the_vacuum_eV": {"r²SCAN+rVV10": {"highest_filled": -5.85, "lowest_empty": -3.09}, "HSE06-D3(BJ)": {"highest_filled": -6.31, "lowest_empty": -2.7}}, "dipole_e_Å": 0.22}, {"state": "the leaving gas", "is": "a molecule of CH₄", "lengths_Å": {"H119–C114": 1.09}, "bonded_neighbours_Å": {"C114": "H117 1.09, H116 1.09, H119 1.09, H115 1.09", "H119": "C114 1.09"}, "bader_charges_e": {"C114": 0.02, "H119": -0.01}, "homo_lumo_gap_eV": {"r²SCAN+rVV10": 9.74, "HSE06-D3(BJ)": 10.18}}]}, "structures": {"about": "Positions in Å of the reacting groups and the atoms that hold them, with the vacuum along +z. The slab is periodic in its plane, so two bonded atoms may be printed a cell apart. The minima and saddles are r²SCAN+rVV10's.", "the path's start": "Ga2 4.72 2.51 13.90; Ga3 7.83 2.60 14.14; N6 4.69 4.43 13.96; N22 3.14 1.90 13.02; N23 6.29 1.92 13.05; C114 7.89 1.91 16.00; H115 8.94 1.88 16.32; H116 7.39 2.60 16.69; H117 7.51 0.89 16.09; N118 4.67 1.60 15.69; H119 5.53 1.74 16.23; H120 3.87 1.78 16.29; H121 4.65 0.60 15.36", "the saddle": "Ga2 4.72 2.50 13.97; Ga3 7.79 2.61 13.98; N6 4.69 4.44 13.94; N22 3.15 1.91 13.04; N23 6.27 1.91 13.01; C114 7.88 1.91 16.07; H115 8.90 1.81 15.68; H116 7.90 2.70 16.81; H117 7.73 0.93 16.53; N118 5.15 1.89 15.73; H119 6.60 1.95 15.71; H120 4.77 2.38 16.53; H121 4.91 0.90 15.80", "the path's end": "Ga2 4.71 2.49 14.07; Ga3 7.80 2.66 13.78; N6 4.69 4.44 13.94; N22 3.16 1.91 13.03; N23 6.24 1.91 13.02; C114 8.67 1.88 16.40; H115 9.24 1.06 15.96; H116 9.13 2.85 16.21; H117 8.60 1.73 17.47; N118 4.95 1.97 15.83; H119 7.63 1.85 16.03; H120 4.44 2.48 16.54; H121 4.78 0.98 15.96"}, "notes_on_the_results": {"doubts": ["At the path's start Ga2–C114 parted already. No saddle was located for that, and one may lie higher.", "In the adsorbed complex, from which the barrier counts, the gas is bonded to Ga3 and not to the reacting site. It binds there by 1.73 eV in r²SCAN+rVV10, so much of that value may be its release, and not the reaction's own barrier."]}, "run_times": ["relaxations with the learned potential PET-MAD and D3(BJ) (117 atoms): 33 s on 8 vCPUs (AMD EPYC).", "search for the step's paths with the learned potential PET-MAD and D3(BJ), 2 runs (121 atoms): 1,849 to 3,037 s each on 16 vCPUs (AMD EPYC).", "r²SCAN+rVV10 relaxation in our DFT code, with the learned potential PET-MAD choosing the steps, 7 runs (116 to 121 atoms): 65 to 94 s each on 16 vCPUs (AMD EPYC).", "r²SCAN+rVV10 single point in our DFT code, with a search for lower electronic states, 10 runs (116 to 121 atoms): 105 to 296 s each on 16 vCPUs (AMD EPYC, Intel Xeon).", "r²SCAN+rVV10 relaxation of a molecule in our DFT code, with the learned potential PET-MAD choosing the steps, 2 runs (4 to 5 atoms): 12 to 64 s each on 8 vCPUs (AMD EPYC, Intel Xeon).", "r²SCAN+rVV10 single point of a molecule in our DFT code, with a search for lower electronic states, 2 runs (4 to 5 atoms): 13 to 24 s each on 8 vCPUs (AMD EPYC).", "r²SCAN+rVV10 search for saddles and their ends in our DFT code, with the learned potential PET-MAD choosing the steps (121 atoms): 778 s on 16 vCPUs (AMD EPYC).", "search for the lowest product with the learned potential PET-MAD and D3(BJ), 2 runs (121 atoms): 197 to 289 s each on 16 vCPUs (AMD EPYC).", "rev-vdW-DF2 single point in our DFT code, with a search for lower electronic states, 2 runs (116 to 117 atoms): 76 to 138 s each on 16 vCPUs (AMD EPYC).", "RPBE single point in our DFT code, with a search for lower electronic states, 2 runs (116 to 117 atoms): 64 to 93 s each on 16 vCPUs (AMD EPYC).", "HSE06-D3(BJ) single point in our DFT code, with a search for lower electronic states (116 atoms): 23 s on one H100.", "ωB97M-V single point in our DFT code, with a search for lower electronic states (116 atoms): 71 s on one H100.", "rev-vdW-DF2 single point of a molecule in our DFT code, with a search for lower electronic states, 2 runs (4 to 5 atoms): 10 to 15 s each on 8 vCPUs (AMD EPYC).", "RPBE single point of a molecule in our DFT code, with a search for lower electronic states, 2 runs (4 to 5 atoms): 6 to 8 s each on 8 vCPUs (AMD EPYC).", "HSE06-D3(BJ) single point of a molecule in our DFT code, with a search for lower electronic states, 2 runs (4 to 5 atoms): 11 to 17 s each on 8 vCPUs (AMD EPYC).", "ωB97M-V single point of a molecule in our DFT code, with a search for lower electronic states, 2 runs (4 to 5 atoms): 32 to 51 s each on 8 vCPUs (AMD EPYC).", "HSE06-D3(BJ) single point in our DFT code, with a search for lower electronic states (117 atoms): 2,700 s on 16 vCPUs (Intel Xeon).", "ωB97M-V single point in our DFT code, with a search for lower electronic states (117 atoms): 3,351 s on 16 vCPUs (AMD EPYC).", "rev-vdW-DF2 single points on 4 structures in our DFT code, with a search for lower electronic states (121 atoms): 603 s on 16 vCPUs (Intel Xeon).", "RPBE single points on 4 structures in our DFT code, with a search for lower electronic states (121 atoms): 454 s on 16 vCPUs (AMD EPYC).", "HSE06-D3(BJ) single points on 4 structures in our DFT code, with a search for lower electronic states (121 atoms): 98 s on one H100.", "ωB97M-V single points on 4 structures in our DFT code, with a search for lower electronic states (121 atoms): 280 s on one H100.", "r²SCAN+rVV10 force constants by finite differences in our DFT code, 5 runs (116 to 121 atoms): 1,007 to 2,677 s each on 16 vCPUs (AMD EPYC, Intel Xeon).", "r²SCAN+rVV10 force constants by finite differences in our DFT code, 2 runs (4 to 5 atoms): 40 to 80 s each on 8 vCPUs (AMD EPYC)."]}